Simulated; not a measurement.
{"formula": "Zr2BBi", "space_group": "P6_3/mmc", "property": "Bader charges", "method": {"name": "r²SCAN, with Bader's analysis of the density", "program": "our DFT code", "known_error": "In our tests on over 100 crystals, our DFT code's and VASP's mean charges of an element differed by 0.01 e in the median, and by about 0.3 e at most, in perchlorates, where our DFT code's match a calculation with all the electrons."}, "notes": ["A Bader charge is not an oxidation state: in a salt it's usually smaller, and in an alloy it also counts how the atoms share the space.", "Our own script averages the atoms' charges, and gives any maximum of the density on a bond between two like atoms of a non-metal or metalloid to those atoms.", "Electrons between the atoms, as in an electride, count as an atom's unless the density has a maximum there.", "The values leave out spin–orbit coupling."], "structure": {"cell": {"a": 3.559, "c": 14.522}, "sites": [["Zr", "4f", "1/3", "2/3", 0.5872], ["B", "2a", 0, 0, 0], ["Bi", "2c", "1/3", "2/3", 0.25]], "relaxed_in": "r²SCAN", "starting_structure": "a calculated one from the Open Quantum Materials Database"}, "values": {"mean_charges_e": {"Zr": 1.53, "B": -2.14, "Bi": -0.92}, "mean_basin_volumes_Å3": {"Zr": 15.0, "B": 18.0, "Bi": 31.7}}, "ground_state": {"method": "r²SCAN", "program": "our DFT code", "energy_above_hull_meV_per_atom": 73, "magnetic_order": "none"}, "run_times": {"this_property": ["Our DFT code, r²SCAN single point with Bader charges (8 atoms, 784 k-points): 18 s on 4 vCPUs (AMD EPYC)."]}}